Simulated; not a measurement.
{"material": "amorphous BeO on Si", "family": "amorphous insulators on silicon, germanium and other cubic channels", "design": {"channel": "Si", "host": "Be", "guest": null, "share": 0.2, "nitrogen": 0}, "what": "one periodic stack of amorphous BeO and Si(001), with two interfaces", "formula": "Be84O100Si88", "method": "A stack is periodic, with two abrupt interfaces on Si(001), and has no native oxide, interlayer, hydrogen or fixed charge. The insulator has just enough extra anions to take the electrons of the faces' cut bonds. The insulator was melted and quenched between the faces by the learned potential PET-MAD, with every mass set to 25 u, under restraints that keep the channel whole, its back bonds free of anions, the anions apart and the film unpolarised. Then r²SCAN relaxed it for up to about eight steps at one k-point, with the channel's inner planes held, and lined up the two sides by the potentials at their atoms. The insulator's edges are medians over 6 cells of the glass alone, which PET-MAD quenched and r²SCAN relaxed. They are from PBE0 with 1/ε∞ of exact exchange, in one snapshot of PET-MAD's zero-point and 300 K vibrations. The channel's edges are HSE06's at r²SCAN's lattice, with the valence edge raised as spin–orbit coupling raises r²SCAN's. The code is our DFT code, but for the channel's lattice and spin–orbit shift and the glass's ε∞, which are VASP's.", "check_against_measurements": {"summary": "This method failed its check, against internal photoemission from one group on 12 channels and photoemission from seven groups on silicon. Between channels, a change in the insulator's conduction edge over the channel's valence edge was 0.68 eV off (root mean square), where 0.5 was allowed and predicting no change gives 0.70. A change of insulator was 0.69 eV off for electrons, against 0.64, and 0.87 for holes, against 0.92. Without silica, both were about twice as far off as predicting no change. Against internal photoemission, the conduction edges of insulators other than silica lay 0.5 eV too low on silicon, on average, and 0.5 eV too high on germanium. Barriers for holes were 0.7 eV too high on average, and Al₂O₃'s and HfO₂'s on silicon 0.9 to 2.3 eV too high. Nine of the alloy channels weren't compared, SiGe among them. The channel's gap, which the barrier for electrons subtracts, is unchecked, as are the density, the permittivity and the bonds.", "properties": {}}, "caveats": ["The potential feels no long-range field, and it sets where the ions near the interface end up, and so the interface's dipole. Melting eight pairs again in r²SCAN moved their mean barriers by up to 0.7 eV, and the standard errors leave that out.", "A stack has a gap if r²SCAN gives it over 0.3 eV at its one k-point. The others are averaged in, and the mean is unsound if they are the majority.", "By our own rule, a cell is partly crystallised if its cations' strongest Bragg peak is over half a perfect crystal's. Glassy ones have 0.15 to 0.4 of it, and some lie between.", "The hybrid's gaps of these glasses can miss those of real films by about 2 eV either way. Silica's is 9.9 eV against a measured 8.9 (Afanas'ev and Stesmans, 2000)."], "this_stack": {"electron_barrier_ev": 3.225, "hole_barrier_ev": 3.993, "r2scan_gap_at_one_k_point_ev": 1.192}, "mean_of_all_stacks": {"electron_barrier_ev": 2.825, "hole_barrier_ev": 4.393, "percent_with_a_gap": 90.0}, "partly_crystallised": false, "strongest_bragg_peak_of_the_cations": 0.152, "mean_atom_of_the_channel_faces": {"bonds_to_insulator_anions": 2.0, "bonds_to_insulator_cations": 0.125, "bonds_along_the_face": 0.0, "share_with_under_four_bonds": 0.0}, "largest_force_left_ev_angstrom": 0.135, "quench_ps": 15.0, "structure_from_learned_potential": {"lattice_angstrom": [[10.88, 0.0, 0.0], [0.0, 10.88, 0.0], [0.0, 0.0, 29.421]], "sites_fractional": [["Si", 0.0245, 0.0424, 0.4626], ["Si", 0.2359, 0.2482, 0.4592], ["Si", 0.0369, 0.5351, 0.4608], ["Si", 0.2449, 0.7417, 0.4601], ["Si", 0.5365, 0.0307, 0.4658], ["Si", 0.7435, 0.2361, 0.4604], ["Si", 0.5444, 0.523, 0.4627], ["Si", 0.7539, 0.7301, 0.4694], ["Si", 0.1321, 0.3879, 0.4141], ["Si", 0.3834, 0.1299, 0.4186], ["Si", 0.1342, 0.891, 0.4183], ["Si", 0.3899, 0.6278, 0.4186], ["Si", 0.6375, 0.3794, 0.4146], ["Si", 0.8819, 0.1322, 0.4137], ["Si", 0.6391, 0.8765, 0.4224], ["Si", 0.8823, 0.6294, 0.4166], ["Si", 0.0049, 0.2588, 0.3691], ["Si", 0.2583, 0.0065, 0.3702], ["Si", 0.0056, 0.7598, 0.3715], ["Si", 0.2619, 0.5075, 0.3696], ["Si", 0.5034, 0.2563, 0.3706], ["Si", 0.755, 0.0, 0.371], ["Si", 0.508, 0.7582, 0.3723], ["Si", 0.7591, 0.505, 0.3692], ["Si", 0.125, 0.125, 0.3236], ["Si", 0.375, 0.375, 0.3236], ["Si", 0.125, 0.625, 0.3236], ["Si", 0.375, 0.875, 0.3236], ["Si", 0.625, 0.125, 0.3236], ["Si", 0.875, 0.375, 0.3236], ["Si", 0.625, 0.625, 0.3236], ["Si", 0.875, 0.875, 0.3236], ["Si", 0.0, 0.0, 0.2773], ["Si", 0.25, 0.25, 0.2773], ["Si", 0.0, 0.5, 0.2773], ["Si", 0.25, 0.75, 0.2773], ["Si", 0.5, 0.0, 0.2773], ["Si", 0.75, 0.25, 0.2773], ["Si", 0.5, 0.5, 0.2773], ["Si", 0.75, 0.75, 0.2773], ["Si", 0.125, 0.375, 0.2311], ["Si", 0.375, 0.125, 0.2311], ["Si", 0.125, 0.875, 0.2311], ["Si", 0.375, 0.625, 0.2311], ["Si", 0.625, 0.375, 0.2311], ["Si", 0.875, 0.125, 0.2311], ["Si", 0.625, 0.875, 0.2311], ["Si", 0.875, 0.625, 0.2311], ["Si", 0.0, 0.25, 0.1849], ["Si", 0.25, 0.0, 0.1849], ["Si", 0.0, 0.75, 0.1849], ["Si", 0.25, 0.5, 0.1849], ["Si", 0.5, 0.25, 0.1849], ["Si", 0.75, 0.0, 0.1849], ["Si", 0.5, 0.75, 0.1849], ["Si", 0.75, 0.5, 0.1849], ["Si", 0.125, 0.125, 0.1387], ["Si", 0.375, 0.375, 0.1387], ["Si", 0.125, 0.625, 0.1387], ["Si", 0.375, 0.875, 0.1387], ["Si", 0.625, 0.125, 0.1387], ["Si", 0.875, 0.375, 0.1387], ["Si", 0.625, 0.625, 0.1387], ["Si", 0.875, 0.875, 0.1387], ["Si", 0.9938, 0.9994, 0.0933], ["Si", 0.2511, 0.2495, 0.0918], ["Si", 0.0007, 0.4944, 0.0916], ["Si", 0.2527, 0.7489, 0.093], ["Si", 0.5023, 0.9921, 0.0927], ["Si", 0.7494, 0.2501, 0.0924], ["Si", 0.4957, 0.4995, 0.0925], ["Si", 0.7544, 0.747, 0.091], ["Si", 0.1267, 0.3722, 0.0437], ["Si", 0.3701, 0.1109, 0.0483], ["Si", 0.1135, 0.8637, 0.0504], ["Si", 0.371, 0.6218, 0.045], ["Si", 0.6167, 0.3696, 0.0475], ["Si", 0.8646, 0.1179, 0.0456], ["Si", 0.6262, 0.8695, 0.0444], ["Si", 0.8701, 0.6097, 0.0445], ["Si", 0.0138, 0.2209, 0.004], ["Si", 0.2198, 0.0022, 0.0061], ["Si", 0.0157, 0.7182, 0.0022], ["Si", 0.23, 0.5189, 0.9962], ["Si", 0.508, 0.2225, 0.0049], ["Si", 0.7216, 0.0158, 0.996], ["Si", 0.5236, 0.7183, 0.0008], ["Si", 0.7238, 0.4997, 0.9983], ["O", 0.638, 0.7384, 0.6453], ["Be", 0.3977, 0.695, 0.7021], ["O", 0.1874, 0.5208, 0.8728], ["Be", 0.1617, 0.5958, 0.8285], ["O", 0.7159, 0.3102, 0.6538], ["O", 0.2614, 0.3879, 0.7025], ["Be", 0.9634, 0.9086, 0.6451], ["O", 0.8783, 0.1746, 0.6959], ["Be", 0.5528, 0.782, 0.6038], ["Be", 0.8311, 0.935, 0.8498], ["Be", 0.2407, 0.1974, 0.7846], ["O", 0.137, 0.2843, 0.7608], ["Be", 0.227, 0.4917, 0.6636], ["O", 0.3077, 0.7903, 0.509], ["O", 0.4407, 0.1167, 0.5893], ["O", 0.9239, 0.6146, 0.7499], ["Be", 0.3213, 0.0755, 0.7129], ["O", 0.1229, 0.6216, 0.9833], ["Be", 0.4583, 0.0927, 0.7852], ["O", 0.2722, 0.2204, 0.8339], ["O", 0.1025, 0.0416, 0.9028], ["Be", 0.657, 0.598, 0.6528], ["Be", 0.4628, 0.4791, 0.6197], ["O", 0.1985, 0.1907, 0.5886], ["O", 0.5556, 0.5729, 0.7852], ["Be", 0.5227, 0.0125, 0.5694], ["Be", 0.3263, 0.6849, 0.5511], ["Be", 0.8834, 0.541, 0.6137], ["Be", 0.7925, 0.8975, 0.7742], ["O", 0.636, 0.4546, 0.8686], ["Be", 0.8336, 0.3648, 0.7717], ["Be", 0.3553, 0.4147, 0.5318], ["Be", 0.209, 0.5395, 0.5789], ["O", 0.8751, 0.5828, 0.6613], ["Be", 0.1113, 0.1624, 0.9325], ["O", 0.4327, 0.6138, 0.8831], ["Be", 0.8804, 0.7462, 0.7483], ["O", 0.1291, 0.9285, 0.8199], ["Be", 0.8555, 0.8542, 0.9334], ["O", 0.8248, 0.2858, 0.8748], ["Be", 0.529, 0.1379, 0.93], ["O", 0.7598, 0.8, 0.73], ["Be", 0.547, 0.1612, 0.8462], ["O", 0.6586, 0.3207, 0.5658], ["Be", 0.7843, 0.3506, 0.5456], ["Be", 0.2412, 0.6755, 0.77], ["O", 0.637, 0.1372, 0.4793], ["O", 0.7839, 0.0185, 0.746], ["Be", 0.3846, 0.8914, 0.9349], ["Be", 0.9981, 0.7577, 0.8722], ["Be", 0.5443, 0.3759, 0.548], ["O", 0.184, 0.4394, 0.6137], ["O", 0.0056, 0.4804, 0.5094], ["Be", 0.8221, 0.3015, 0.6881], ["O", 0.9126, 0.0443, 0.847], ["Be", 0.1463, 0.3044, 0.6173], ["O", 0.5981, 0.9159, 0.5939], ["O", 0.7723, 0.9561, 0.9501], ["O", 0.9545, 0.4587, 0.9005], ["O", 0.7748, 0.6104, 0.8301], ["O", 0.046, 0.7833, 0.6515], ["O", 0.5012, 0.4101, 0.7308], ["Be", 0.3105, 0.5116, 0.8971], ["Be", 0.4428, 0.2485, 0.6092], ["Be", 0.741, 0.754, 0.8533], ["Be", 0.9355, 0.3734, 0.858], ["O", 0.2987, 0.7647, 0.6704], ["O", 0.3703, 0.5545, 0.6507], ["O", 0.9749, 0.251, 0.9518], ["O", 0.8255, 0.9074, 0.6508], ["O", 0.3959, 0.3872, 0.8806], ["Be", 0.5273, 0.6952, 0.9105], ["O", 0.2536, 0.9217, 0.9602], ["O", 0.6032, 0.5035, 0.6205], ["Be", 0.1597, 0.9364, 0.5729], ["O", 0.2089, 0.2571, 0.9177], ["Be", 0.3325, 0.6828, 0.6252], ["Be", 0.9421, 0.865, 0.5282], ["Be", 0.6527, 0.7295, 0.7039], ["O", 0.6331, 0.9687, 0.6845], ["Be", 0.5811, 0.2994, 0.7636], ["O", 0.6153, 0.1241, 0.9821], ["O", 0.4875, 0.7906, 0.8123], ["O", 0.6241, 0.2038, 0.7263], ["Be", 0.913, 0.5742, 0.8084], ["Be", 0.1727, 0.2552, 0.867], ["Be", 0.6838, 0.9043, 0.638], ["O", 0.6825, 0.5797, 0.7062], ["O", 0.2964, 0.5421, 0.5378], ["O", 0.4315, 0.7266, 0.5876], ["Be", 0.665, 0.5103, 0.8127], ["O", 0.2203, 0.1375, 0.6864], ["O", 0.1187, 0.5917, 0.6854], ["O", 0.3005, 0.4684, 0.9511], ["Be", 0.0721, 0.8562, 0.7793], ["O", 0.6022, 0.2022, 0.8901], ["O", 0.2543, 0.7124, 0.8226], ["Be", 0.6829, 0.3856, 0.6124], ["Be", 0.8368, 0.5372, 0.7099], ["O", 0.4687, 0.2838, 0.659], ["O", 0.0143, 0.6377, 0.8433], ["O", 0.0264, 0.0361, 0.6445], ["Be", 0.0769, 0.7353, 0.5946], ["O", 0.1393, 0.7628, 0.7433], ["Be", 0.1615, 0.0698, 0.6462], ["O", 0.5463, 0.9911, 0.7605], ["Be", 0.858, 0.1378, 0.7445], ["O", 0.1311, 0.65, 0.4711], ["Be", 0.4935, 0.7034, 0.7711], ["Be", 0.6027, 0.2603, 0.6789], ["Be", 0.3878, 0.7419, 0.8462], ["Be", 0.052, 0.01, 0.8543], ["Be", 0.0695, 0.6061, 0.7382], ["O", 0.9313, 0.8473, 0.7786], ["O", 0.4929, 0.4374, 0.5048], ["Be", 0.6178, 0.4945, 0.7421], ["O", 0.5183, 0.7667, 0.7202], ["O", 0.6195, 0.607, 0.984], ["Be", 0.0183, 0.3006, 0.7934], ["O", 0.4455, 0.2533, 0.9559], ["Be", 0.4041, 0.363, 0.696], ["O", 0.1533, 0.5461, 0.775], ["Be", 0.2041, 0.1712, 0.5349], ["O", 0.8485, 0.4457, 0.578], ["O", 0.038, 0.2609, 0.8466], ["Be", 0.496, 0.4838, 0.8751], ["O", 0.1265, 0.1523, 0.4823], ["Be", 0.514, 0.9197, 0.713], ["Be", 0.7157, 0.5735, 0.8781], ["O", 0.4955, 0.0303, 0.8361], ["O", 0.3344, 0.1155, 0.7614], ["Be", 0.1621, 0.2683, 0.7007], ["O", 0.2487, 0.0159, 0.5397], ["O", 0.6907, 0.4, 0.7793], ["Be", 0.1552, 0.7416, 0.6879], ["O", 0.0638, 0.2768, 0.6585], ["O", 0.1164, 0.8053, 0.8928], ["Be", 0.2219, 0.4168, 0.7609], ["Be", 0.3344, 0.3231, 0.9283], ["Be", 0.1505, 0.9181, 0.9208], ["Be", 0.9, 0.1852, 0.8411], ["O", 0.8578, 0.401, 0.721], ["O", 0.4563, 0.0156, 0.9234], ["O", 0.8869, 0.2225, 0.785], ["O", 0.3644, 0.6313, 0.7476], ["O", 0.3392, 0.4179, 0.7925], ["Be", 0.0538, 0.5388, 0.8835], ["O", 0.2823, 0.2882, 0.5108], ["O", 0.9484, 0.7876, 0.9617], ["O", 0.8373, 0.7757, 0.5115], ["Be", 0.3451, 0.9266, 0.5189], ["O", 0.8182, 0.3019, 0.5], ["Be", 0.3754, 0.3209, 0.829], ["O", 0.345, 0.8604, 0.8788], ["Be", 0.0053, 0.64, 0.6546], ["O", 0.7743, 0.4204, 0.9561], ["O", 0.4289, 0.3729, 0.5805], ["O", 0.2141, 0.6823, 0.5917], ["O", 0.0503, 0.8512, 0.5647], ["O", 0.4724, 0.7734, 0.9517], ["Be", 0.9823, 0.1604, 0.6635], ["O", 0.2424, 0.9666, 0.6192], ["O", 0.6607, 0.6958, 0.894], ["Be", 0.3022, 0.0806, 0.5888], ["Be", 0.6876, 0.3127, 0.8815], ["Be", 0.9549, 0.5188, 0.5528], ["O", 0.9911, 0.6143, 0.591], ["O", 0.3928, 0.9708, 0.6914], ["Be", 0.8875, 0.3578, 0.9296], ["Be", 0.4282, 0.5023, 0.7669], ["O", 0.7159, 0.8822, 0.8221], ["O", 0.6448, 0.6258, 0.4826], ["O", 0.8665, 0.8189, 0.8798], ["Be", 0.5624, 0.914, 0.8077], ["O", 0.9554, 0.9902, 0.5057], ["O", 0.123, 0.1143, 0.9884], ["Be", 0.6451, 0.0623, 0.7297], ["Be", 0.3176, 0.9021, 0.658], ["O", 0.9309, 0.4296, 0.8074], ["Be", 0.7706, 0.9296, 0.6996], ["Be", 0.4233, 0.9795, 0.8753], ["O", 0.5086, 0.2388, 0.8053], ["Be", 0.2074, 0.8326, 0.851], ["O", 0.4789, 0.9799, 0.5152]]}, "structure_after_r2scan": {"lattice_angstrom": [[10.88, 0.0, 0.0], [0.0, 10.88, 0.0], [0.0, 0.0, 29.421]], "sites_fractional": [["Si", 0.0208, 0.0376, 0.4605], ["Si", 0.2324, 0.2438, 0.4577], ["Si", 0.0358, 0.5304, 0.4611], ["Si", 0.2408, 0.7388, 0.4586], ["Si", 0.5341, 0.0294, 0.464], ["Si", 0.7418, 0.2335, 0.459], ["Si", 0.5401, 0.5204, 0.4608], ["Si", 0.7488, 0.7259, 0.468], ["Si", 0.1301, 0.3859, 0.4136], ["Si", 0.3812, 0.1278, 0.4178], ["Si", 0.1322, 0.8884, 0.4172], ["Si", 0.3868, 0.6263, 0.4177], ["Si", 0.6357, 0.3774, 0.4139], ["Si", 0.8801, 0.1303, 0.4124], ["Si", 0.6366, 0.8745, 0.422], ["Si", 0.8801, 0.6248, 0.4171], ["Si", 0.0036, 0.2573, 0.3684], ["Si", 0.2566, 0.0049, 0.3694], ["Si", 0.003, 0.7563, 0.3713], ["Si", 0.2599, 0.5058, 0.3691], ["Si", 0.5021, 0.255, 0.3699], ["Si", 0.7529, 0.9982, 0.3703], ["Si", 0.5066, 0.7567, 0.3716], ["Si", 0.7576, 0.5033, 0.3687], ["Si", 0.125, 0.125, 0.3236], ["Si", 0.375, 0.375, 0.3236], ["Si", 0.125, 0.625, 0.3236], ["Si", 0.375, 0.875, 0.3236], ["Si", 0.625, 0.125, 0.3236], ["Si", 0.875, 0.375, 0.3236], ["Si", 0.625, 0.625, 0.3236], ["Si", 0.875, 0.875, 0.3236], ["Si", 0.0, 0.0, 0.2773], ["Si", 0.25, 0.25, 0.2773], ["Si", 0.0, 0.5, 0.2773], ["Si", 0.25, 0.75, 0.2773], ["Si", 0.5, 0.0, 0.2773], ["Si", 0.75, 0.25, 0.2773], ["Si", 0.5, 0.5, 0.2773], ["Si", 0.75, 0.75, 0.2773], ["Si", 0.125, 0.375, 0.2311], ["Si", 0.375, 0.125, 0.2311], ["Si", 0.125, 0.875, 0.2311], ["Si", 0.375, 0.625, 0.2311], ["Si", 0.625, 0.375, 0.2311], ["Si", 0.875, 0.125, 0.2311], ["Si", 0.625, 0.875, 0.2311], ["Si", 0.875, 0.625, 0.2311], ["Si", 0.0, 0.25, 0.1849], ["Si", 0.25, 0.0, 0.1849], ["Si", 0.0, 0.75, 0.1849], ["Si", 0.25, 0.5, 0.1849], ["Si", 0.5, 0.25, 0.1849], ["Si", 0.75, 0.0, 0.1849], ["Si", 0.5, 0.75, 0.1849], ["Si", 0.75, 0.5, 0.1849], ["Si", 0.125, 0.125, 0.1387], ["Si", 0.375, 0.375, 0.1387], ["Si", 0.125, 0.625, 0.1387], ["Si", 0.375, 0.875, 0.1387], ["Si", 0.625, 0.125, 0.1387], ["Si", 0.875, 0.375, 0.1387], ["Si", 0.625, 0.625, 0.1387], ["Si", 0.875, 0.875, 0.1387], ["Si", 0.9913, 0.0012, 0.0929], ["Si", 0.2497, 0.2506, 0.092], ["Si", 0.9989, 0.4969, 0.0921], ["Si", 0.2492, 0.7517, 0.0927], ["Si", 0.4993, 0.9952, 0.0928], ["Si", 0.7465, 0.2526, 0.0921], ["Si", 0.4931, 0.5017, 0.0923], ["Si", 0.7506, 0.7513, 0.0914], ["Si", 0.1254, 0.3749, 0.0443], ["Si", 0.3666, 0.1127, 0.0476], ["Si", 0.1091, 0.8661, 0.0492], ["Si", 0.3671, 0.6246, 0.0445], ["Si", 0.6129, 0.3723, 0.0468], ["Si", 0.8608, 0.1204, 0.045], ["Si", 0.6223, 0.8742, 0.044], ["Si", 0.867, 0.615, 0.0462], ["Si", 0.0111, 0.2257, 0.0048], ["Si", 0.2139, 0.0061, 0.0051], ["Si", 0.0088, 0.7202, 0.0015], ["Si", 0.2245, 0.5221, 0.996], ["Si", 0.5024, 0.2258, 0.0039], ["Si", 0.7162, 0.0199, 0.9951], ["Si", 0.5174, 0.7247, 0.0005], ["Si", 0.7194, 0.5098, 0.0006], ["O", 0.6241, 0.7381, 0.6444], ["Be", 0.3842, 0.7122, 0.7036], ["O", 0.1758, 0.5246, 0.8702], ["Be", 0.1499, 0.6004, 0.8263], ["O", 0.702, 0.3121, 0.6516], ["O", 0.2486, 0.3905, 0.6995], ["Be", 0.9537, 0.9106, 0.6425], ["O", 0.8648, 0.1744, 0.6915], ["Be", 0.5439, 0.7847, 0.6028], ["Be", 0.8172, 0.9375, 0.849], ["Be", 0.23, 0.2011, 0.7817], ["O", 0.1263, 0.2865, 0.7579], ["Be", 0.214, 0.4911, 0.6595], ["O", 0.3035, 0.7895, 0.5073], ["O", 0.4318, 0.1156, 0.5874], ["O", 0.911, 0.6163, 0.7471], ["Be", 0.3113, 0.0797, 0.7093], ["O", 0.1161, 0.6231, 0.983], ["Be", 0.447, 0.0975, 0.7827], ["O", 0.2609, 0.2236, 0.8312], ["O", 0.0886, 0.0463, 0.9011], ["Be", 0.6437, 0.5982, 0.6508], ["Be", 0.4509, 0.479, 0.6153], ["O", 0.1863, 0.1861, 0.5871], ["O", 0.5429, 0.5753, 0.7836], ["Be", 0.5159, 0.0137, 0.5668], ["Be", 0.3209, 0.6862, 0.5493], ["Be", 0.8669, 0.5469, 0.6102], ["Be", 0.7824, 0.9003, 0.7726], ["O", 0.6229, 0.4585, 0.8665], ["Be", 0.8235, 0.3672, 0.7686], ["Be", 0.3484, 0.413, 0.5291], ["Be", 0.2028, 0.5386, 0.5758], ["O", 0.8584, 0.5872, 0.6581], ["Be", 0.1054, 0.1647, 0.9315], ["O", 0.4196, 0.6183, 0.8818], ["Be", 0.8687, 0.7483, 0.7457], ["O", 0.1169, 0.9342, 0.8174], ["Be", 0.8462, 0.8543, 0.9326], ["O", 0.8049, 0.2834, 0.8645], ["Be", 0.5178, 0.1419, 0.9286], ["O", 0.7477, 0.8018, 0.7278], ["Be", 0.5331, 0.1642, 0.8443], ["O", 0.652, 0.3209, 0.5633], ["Be", 0.7785, 0.3499, 0.5438], ["Be", 0.2271, 0.6803, 0.7675], ["O", 0.6348, 0.1351, 0.4782], ["O", 0.7732, 0.0205, 0.744], ["Be", 0.3744, 0.8953, 0.9338], ["Be", 0.986, 0.7604, 0.8707], ["Be", 0.5361, 0.37, 0.545], ["O", 0.1683, 0.438, 0.6094], ["O", 0.0123, 0.4748, 0.5106], ["Be", 0.8111, 0.3033, 0.6845], ["O", 0.8991, 0.0454, 0.8438], ["Be", 0.1319, 0.3037, 0.6138], ["O", 0.5912, 0.918, 0.592], ["O", 0.7663, 0.9596, 0.949], ["O", 0.9433, 0.4574, 0.897], ["O", 0.7629, 0.6131, 0.8282], ["O", 0.0349, 0.785, 0.649], ["O", 0.4885, 0.4139, 0.7283], ["Be", 0.2973, 0.5147, 0.8957], ["Be", 0.4318, 0.2469, 0.6076], ["Be", 0.729, 0.7562, 0.8514], ["Be", 0.9192, 0.3699, 0.8553], ["O", 0.2878, 0.7645, 0.6683], ["O", 0.3545, 0.5484, 0.6448], ["O", 0.9693, 0.2649, 0.9537], ["O", 0.8154, 0.9114, 0.6492], ["O", 0.3836, 0.3915, 0.8784], ["Be", 0.5151, 0.6999, 0.9092], ["O", 0.2434, 0.9275, 0.9581], ["O", 0.5914, 0.5047, 0.6176], ["Be", 0.1528, 0.9341, 0.57], ["O", 0.1998, 0.2594, 0.9151], ["Be", 0.323, 0.6809, 0.6234], ["Be", 0.9338, 0.8625, 0.526], ["Be", 0.6402, 0.7319, 0.7013], ["O", 0.6223, 0.9729, 0.6826], ["Be", 0.5709, 0.3021, 0.7616], ["O", 0.6086, 0.1273, 0.9806], ["O", 0.4757, 0.7938, 0.8111], ["O", 0.6138, 0.2067, 0.7245], ["Be", 0.9011, 0.5757, 0.8062], ["Be", 0.1603, 0.2553, 0.8645], ["Be", 0.6753, 0.9156, 0.6356], ["O", 0.6693, 0.5811, 0.7044], ["O", 0.2944, 0.5422, 0.5362], ["O", 0.422, 0.7301, 0.5867], ["Be", 0.6537, 0.5128, 0.8108], ["O", 0.2102, 0.1398, 0.6826], ["O", 0.1043, 0.5921, 0.6825], ["O", 0.2897, 0.4716, 0.9495], ["Be", 0.061, 0.8604, 0.7768], ["O", 0.5871, 0.2066, 0.8882], ["O", 0.2409, 0.7175, 0.8203], ["Be", 0.6697, 0.3861, 0.61], ["Be", 0.8225, 0.5392, 0.7068], ["O", 0.4558, 0.2829, 0.6574], ["O", 0.002, 0.6411, 0.841], ["O", 0.0169, 0.0379, 0.6407], ["Be", 0.0688, 0.7354, 0.5921], ["O", 0.1293, 0.7692, 0.7404], ["Be", 0.1519, 0.0763, 0.6407], ["O", 0.5354, 0.9954, 0.7586], ["Be", 0.8473, 0.1391, 0.7404], ["O", 0.1266, 0.6487, 0.4706], ["Be", 0.4831, 0.7062, 0.7704], ["Be", 0.5898, 0.2619, 0.6771], ["Be", 0.3744, 0.7459, 0.8447], ["Be", 0.0387, 0.0157, 0.8521], ["Be", 0.0544, 0.6018, 0.7348], ["O", 0.9202, 0.8484, 0.7763], ["O", 0.4857, 0.4325, 0.5021], ["Be", 0.6051, 0.4968, 0.74], ["O", 0.5077, 0.7731, 0.7197], ["O", 0.6165, 0.616, 0.9843], ["Be", 0.0081, 0.3013, 0.7906], ["O", 0.4356, 0.2566, 0.9553], ["Be", 0.3915, 0.3666, 0.6933], ["O", 0.1411, 0.55, 0.7722], ["Be", 0.1956, 0.1701, 0.533], ["O", 0.8419, 0.4458, 0.5758], ["O", 0.0261, 0.2607, 0.8436], ["Be", 0.4833, 0.4885, 0.8731], ["O", 0.1211, 0.1491, 0.4804], ["Be", 0.5032, 0.9245, 0.7112], ["Be", 0.7025, 0.5766, 0.8763], ["O", 0.482, 0.0336, 0.834], ["O", 0.3249, 0.1217, 0.7578], ["Be", 0.1511, 0.2695, 0.6974], ["O", 0.2429, 0.0141, 0.5373], ["O", 0.68, 0.4038, 0.7768], ["Be", 0.1422, 0.7425, 0.6855], ["O", 0.051, 0.2775, 0.6556], ["O", 0.1041, 0.8112, 0.8905], ["Be", 0.2098, 0.4199, 0.758], ["Be", 0.3243, 0.3265, 0.9272], ["Be", 0.1389, 0.9233, 0.9191], ["Be", 0.883, 0.1854, 0.8357], ["O", 0.8464, 0.403, 0.7176], ["O", 0.4463, 0.0191, 0.9216], ["O", 0.8784, 0.2243, 0.78], ["O", 0.352, 0.6369, 0.746], ["O", 0.3265, 0.422, 0.7899], ["Be", 0.0413, 0.5393, 0.8799], ["O", 0.2753, 0.2858, 0.5097], ["O", 0.938, 0.7819, 0.9597], ["O", 0.8301, 0.7713, 0.5108], ["Be", 0.3397, 0.9269, 0.5158], ["O", 0.8164, 0.2986, 0.4991], ["Be", 0.3609, 0.3266, 0.8273], ["O", 0.3328, 0.8645, 0.8772], ["Be", 0.9911, 0.6412, 0.6509], ["O", 0.7764, 0.438, 0.9577], ["O", 0.4214, 0.3689, 0.5778], ["O", 0.2047, 0.6812, 0.5892], ["O", 0.0427, 0.8505, 0.5621], ["O", 0.4632, 0.7776, 0.9509], ["Be", 0.9703, 0.1604, 0.6599], ["O", 0.2331, 0.966, 0.6164], ["O", 0.6478, 0.6992, 0.8919], ["Be", 0.295, 0.0766, 0.5859], ["Be", 0.6743, 0.3139, 0.8766], ["Be", 0.9547, 0.5128, 0.5531], ["O", 0.9806, 0.6162, 0.5897], ["O", 0.381, 0.9713, 0.6891], ["Be", 0.8927, 0.3798, 0.9363], ["Be", 0.4157, 0.5058, 0.7644], ["O", 0.704, 0.8845, 0.8202], ["O", 0.6388, 0.6229, 0.4818], ["O", 0.8543, 0.8211, 0.8784], ["Be", 0.5501, 0.9176, 0.806], ["O", 0.9473, 0.9867, 0.5029], ["O", 0.1177, 0.1192, 0.9869], ["Be", 0.6351, 0.0657, 0.7279], ["Be", 0.3062, 0.9025, 0.6554], ["O", 0.9207, 0.4318, 0.8045], ["Be", 0.7595, 0.9306, 0.6979], ["Be", 0.4111, 0.9833, 0.8736], ["O", 0.4982, 0.2419, 0.8031], ["Be", 0.1942, 0.8385, 0.8486], ["O", 0.4739, 0.98, 0.5135]]}, "definitions": "The barrier for holes is the channel's valence edge less the insulator's, and that for electrons is the insulator's conduction edge less the channel's. By our own rule, the glass's valence edge passes over one filled level for every 20 anions, which in oxides usually puts it 0.2 to 0.7 eV under the highest, and with nitrogen can put it further. Its conduction edge passes over up to as many empty levels that are spread over fewer than ten atoms.", "run_times": ["r²SCAN and HSE06 on the channel's crystal in our DFT code (8 atoms): 26 s on 16 vCPUs (Intel Xeon).", "melt, quench and vibrations of the glass with PET-MAD, 6 runs (152 atoms): 3,662 to 5,825 s each on 4 vCPUs (AMD EPYC).", "r²SCAN relaxation of the glass in our DFT code, 6 runs (152 atoms): 61 to 230 s each on 16 vCPUs (AMD EPYC, Intel Xeon).", "levels of the glass in our DFT code, once with HSE06 and twice with dielectric-dependent PBE0, 6 runs (152 atoms): 126 to 235 s each on 16 vCPUs (AMD EPYC, Intel Xeon).", "melt and quench of the insulator on the channel with PET-MAD, 10 runs (272 atoms): 765 to 1,690 s each on 16 vCPUs (AMD EPYC, Intel Xeon).", "r²SCAN relaxation of the stack in our DFT code, 10 runs (272 atoms): 64 to 218 s each on 16 vCPUs (AMD EPYC)."]}